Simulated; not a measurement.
{"formula": "Y2RhGa3", "space_group": "P6_3/mmc", "property": "magnetic ground state among collinear orders", "method": {"name": "r²SCAN", "program": "dft", "known_error": "On metals with no moment on V to Ni or in an f shell in our tests, it told rightly whether a magnet has a net moment or is an antiferromagnet in 4 of 7, gave moments to 7 of 18 that have no magnetic order, and made weak magnets' moments several times too large. Its competing phases and elements may have used any of our builds. Put on one zero, their energies agreed within 0.13 meV per atom in nine of ten, but about one magnetic run in fifty ended in another state."}, "notes": ["The moments are spins alone, and a site's is that within a sphere whose radius is about 0.4 of its atom's shortest bond.", "The polarisation is averaged over about 0.1 eV."], "caution": "Some of these results are doubtful; see the notes after them.", "values": {"magnetic_order": "ferromagnetic", "kind_of_order_is_decided_in_this_method": true, "net_moment_μB_per_formula_unit": 0.37, "magnetisation_T": 0.039, "site_moments_μB": {"Y": 0.1}, "spin_polarisation_at_fermi_level_percent": 28, "list_of_orders": [{"order": "parallel spins", "energy_meV_per_magnetic_atom": 0}, {"order": "no moments", "energy_meV_per_magnetic_atom": 4.4}]}, "structure": {"cell": {"a": 5.49, "c": 8.584}, "sites": [["Y", "4f", "1/3", "2/3", 0.0526], ["Rh", "2a", 0, 0, 0], ["Ga", "6h", 0.8354, 0.6708, 0.25]], "relaxed_in": "r²SCAN", "starting_structure": "a calculated one from the Alexandria database"}, "ground_state": {"method": "r²SCAN", "program": "dft", "energy_above_hull_meV_per_atom": 65}, "notes_on_the_results": {"notes": ["By their coarse meshes of k-points, the list's energies can be several meV off.", "Another structure of this formula, one from Alexandria in space group Cm, lies 28 meV per atom below the crystal.", "DFT often gives a metal weak moments that the real one lacks, so this one's may not be real.", "This is the lowest state found from seven collinear starts. The list's distances and energies, per Y, are from rougher runs with fewer k-points, on the structure relaxed from parallel spins. With the full k-points, and relaxed only where that promised a gain, the best other state lies 4.9 meV per Y higher."]}}